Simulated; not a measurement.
{"formula": "KBiSn2F8", "space_group": "P2/m", "property": "refractive index and optical absorption", "method": {"name": "r²SCAN+rVV10 by independent particles, moved to HSE06's gap, without excitons, local fields, phonons or spin–orbit coupling", "program": "dft", "known_error": "In our tests on 54 crystals with direct gaps over 1.2 eV, it missed the refractive index measured below the gap by 3% on average, while Abbe numbers were about a quarter too high, and absorption near the edge was often only half the measured."}, "notes": ["If p, d or f levels of Bi form a band edge, spin–orbit coupling mixes them, which can brighten a weak or forbidden transition, though not one that parity forbids, and can shrink the spread between polarisations.", "The onsets share the error of HSE06's gap. In our tests on 56 compounds of Tl, Pb or Bi, HSE06 without spin–orbit coupling missed the measured gap by 0.5 eV on average, and was usually too wide.", "Coordinates of k are in the reciprocal axes of the conventional cell.", "The remaining notes are on the crystal's structure and ground state.", "Without spin–orbit coupling, the gap in r²SCAN+rVV10 of a compound of Pb, Bi or Po can be far wider than the real one, as it is in PbTe and Bi₂Te₃.", "With spin–orbit coupling a gap in r²SCAN+rVV10 is usually too narrow, so it needn't be nearer the real one than the gap without."], "caution": "Some of these results are doubtful; see the notes after them.", "structure": {"cell": {"a": 6.167, "b": 4.213, "c": 7.465, "beta": 91.28}, "sites": [["K", "1a", 0, 0, 0], ["Bi", "1c", 0, 0, 0.5], ["Sn", "2n", 0.4603, 0.5, 0.7471], ["F", "2m", 0.2495, 0, 0.2891], ["F", "2m", 0.2955, 0, 0.7323], ["F", "2n", 0.0985, 0.5, 0.6456], ["F", "2n", 0.2928, 0.5, 0.9891]], "relaxed_in": "r²SCAN+rVV10", "starting_structure": "a calculated one from the Alexandria database"}, "values": {"refractive_index_at_long_wavelengths": 1.81, "electronic_permittivity": 3.29, "refractive_index_at_589_nm": 1.86, "refractive_index_at_589_nm_by_polarisation": {"along a": 1.82, "along b": 1.82, "perpendicular to the ab plane": 1.95}, "birefringence_at_long_wavelengths": 0.103, "birefringence_at_589_nm": 0.137, "abbe_number": 22, "onset_of_direct_absorption_at_1_per_μm_eV": 4.15, "onset_above_band_gap_eV": 0.1, "onset_of_direct_absorption_at_10_per_μm_eV": 4.48, "direct_absorption_at_589_nm_per_μm": 0, "efficiency_of_an_ideal_solar_cell_0.5_μm_thick_by_direct_absorption_percent": 0.0}, "ground_state": {"method": "r²SCAN+rVV10", "program": "dft", "energy_above_hull_meV_per_atom": 71, "magnetic_order": "none"}, "notes_on_the_results": {"notes": ["Every transition is moved up by 0.71 eV, which makes the least direct gap 4.05 eV, as in HSE06. That is also its band gap.", "The transition across r²SCAN+rVV10's least direct gap, at the zone-boundary point k = (0.5, 0.5, 0), is forbidden or nearly so: its Kane energy 2|p|²/m is under 0.01 eV. The first transition at that point whose mean Kane energy is 1 eV or more lies 0.45 eV higher.", "Some polarisation reaches 1 per μm at 4.13 eV, and at 4.86 eV all of them do, a spread of 0.73 eV. The first polarisation lies nearly perpendicular to the ab plane and the last along b, 90° apart.", "Up to 11 eV, the mean ε₂, smoothed by 0.1 eV, has peaks of 2.6 at 4.8 eV, 3.7 at 6.0 eV and 5.3 at 8.2 eV.", "Spin–orbit coupling, which is left out, narrows the least direct gap by 0.75 eV, and may move the onsets by as much.", "The remaining notes are on the crystal's structure and ground state.", "The crystal's relaxation moved far from the starting structure."]}, "run_times": {"this_property": ["HSE06 single point with band energies (12 atoms, 45 k-points, bands at 9 k-points): 20 s on 16 vCPUs (Intel Xeon).", "r²SCAN+rVV10 single point with independent-particle optics (12 atoms, 90 k-points, 45-point k-mesh for the optics, 95 bands, k·p interpolation between the k-points): 45 s on 4 vCPUs (Intel Xeon).", "r²SCAN+rVV10 single point with independent-particle optics (12 atoms, 90 k-points, 1 k-point for the optics, 21 empty bands): 29 s on 4 vCPUs (Intel Xeon).", "Together these used 10 vCPU-minutes."]}}